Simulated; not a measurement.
{"formula": "Mn4ZnGeN2", "space_group": "P-6m2", "property": "orbital make-up of the electronic states", "method": {"name": "r²SCAN, with Löwdin's projections of the states", "program": "our DFT code", "known_error": "In our tests on 61 crystals, our DFT code and VASP agreed within 0.05 eV on a centre and 1 point on a share nine times in ten, but another choice of orbitals often changes a share by 10 to 60% of itself, and typically moves a centre by 0.1 eV, or by 0.3 for an early metal's d and 0.7 for a metal's p."}, "notes": ["Our DFT code projects the states on free atoms' orbitals, made orthogonal by Löwdin's method, and our own script averages over energy, so counts and shares are approximate.", "A shell's centre is the mean energy of the middle 80% of its filled states, over all its element's atoms, and its marks are the means around their 10% and 90% points. Its count includes its share of the bonds, so a formally empty shell has one too.", "What a shell has below the lowest energy that is counted, as in the 2s bands of N, O and F, is left out, so its count can be short.", "In our tests against measurement (in arXiv:1505.05245 and arXiv:2007.11150), r²SCAN put the d states of Zn and Cd 1.6 to 3.2 eV too high.", "Energies are from the Fermi level, and states are counted down to −12 eV, or −17 for Zn 3d and Ge 4s. A shell may have gaps between its marks, so its centre is a mean and needn't be a level. Weight in a distant band can pull a mark far out, and the centre too.", "Densities of states are of both spins, and are converged to about 5%, except beside narrow peaks and in dips. Those at the Fermi level are averaged over about 0.1 eV, so beside a steep edge they take in its tail.", "The rest of the states lies in shells that aren't named, such as most elements' outer s, or in no orbital, as between the atoms. Most metals' empty p shells aren't projected on, so their neighbours' counts and shares take in part of that weight.", "The remaining notes are on the crystal's structure and ground state.", "r²SCAN can give a metal moments that are too large, or that the real one lacks, and can choose the wrong order.", "r²SCAN's large moments on Mn made several metals' volumes over 5% too large in our tests."], "caution": "The crystal's structure or ground state is in some doubt; see the notes after the results.", "structure": {"cell": {"a": 2.958, "c": 12.914}, "sites": [["Mn", "2g", 0, 0, 0.3421], ["Mn", "2h", "1/3", "2/3", 0.1643], ["Zn", "1a", 0, 0, 0], ["Ge", "1d", "1/3", "2/3", 0.5], ["N", "2i", "2/3", "1/3", 0.2528]], "relaxed_in": "r²SCAN", "starting_structure": "a calculated one from the Open Quantum Materials Database"}, "values": {"filled_shells": {"Mn 3d": {"electrons_per_atom": 5.5, "centre_eV": -3.39, "lower_mark_eV": -6.2, "upper_mark_eV": -1.2}, "Zn 3d": {"electrons_per_atom": 10.0, "centre_eV": -7.46, "lower_mark_eV": -7.8, "upper_mark_eV": -7.1}, "Ge 4s": {"electrons_per_atom": 1.6, "centre_eV": -9.12, "lower_mark_eV": -12.3, "upper_mark_eV": -3.2}, "Ge 4p": {"electrons_per_atom": 2.9, "centre_eV": -4.22, "lower_mark_eV": -8.7, "upper_mark_eV": -1.2}, "N 2p": {"electrons_per_atom": 4.4, "centre_eV": -5.49, "lower_mark_eV": -7.4, "upper_mark_eV": -1.8}}, "states_at_the_fermi_level_per_eV_per_atom": 0.41, "mean_states_per_eV_per_atom_in_ranges_from_the_fermi_level": {"−1.5 to 0 eV": 0.39, "−0.3 to 0 eV": 0.35, "0 to 0.3 eV": 0.47, "0 to 1.5 eV": 0.5}, "shares_at_the_fermi_level_percent": {"Mn 3d": 64, "N 2p": 13, "Ge 4p": 7, "Ge 4s": 2, "the rest": 13}, "states_at_the_fermi_level_per_eV_per_atom_of_its_element": {"Mn 3d": 0.53, "Zn 3d": 0.008, "Ge 4s": 0.053, "Ge 4p": 0.25, "N 2p": 0.21}}, "ground_state": {"method": "r²SCAN", "program": "our DFT code", "energy_above_hull_meV_per_atom": 58, "magnetic_order": "antiferromagnetic"}, "notes_on_the_results": {"notes": ["Within 1.5 eV of the Fermi level the density of states, per eV and atom and averaged over about 0.1 eV, is highest (0.76) at +1.35 eV. Within 1.5 eV of the Fermi level it is lowest (0.30) at −0.65 eV.", "The remaining notes are on the crystal's structure and ground state.", "In its magnetic order, a distortion strains the crystal by up to 1.5% and shifts atoms by up to 0.08 Å, which is averaged out in the structure that is given."]}, "run_times": {"this_property": ["Our DFT code, r²SCAN single point with density of states (16 atoms, 252 k-points, 1,430-point k-mesh for the density of states, spin-polarised): 57 s on 16 vCPUs (AMD EPYC)."]}}